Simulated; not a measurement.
{"formula": "Ca3Mg2Fe(CO3)6", "space_group": "P-1", "property": "lattice thermal conductivity", "of": {"temperature_K": 600}, "method": {"name": "the phonons' Boltzmann equation with three-phonon, four-phonon and isotope scattering but none by spins, and wave-like tunnelling between branches, on forces from r²SCAN+U", "program": "The DFT code, phono3py 4.13 and FourPhonon 1.3, with our own scripts for the force constants", "known_error": "In our test of r²SCAN near 300 K on 7 crystals with such strongly damped phonons, it was typically a factor of 1.4 from the measured value, and mostly too low. None of those was a metal or a magnet, or held hydrogen."}, "notes": ["Ca and Mg are ordered here on sites with like surroundings, over which a real sample may mix them at random. The conductivity is the ordered model's. Scattering by disorder is left out, so the disordered alloy's may be several times lower, above all where it mixes unlike masses.", "The conductivity is a mean over directions, for the perfect lattice as it is at 0 K, whether or not that survives to this temperature.", "The force constants were fitted to the forces in 70 randomly displaced supercells, with Born charges found by perturbation theory with PBEsol+U, on the crystal as relaxed in that, with a U of 3.5 eV on Fe.", "The forces are those of the antiferromagnetic state that was calculated, at 0 K. Heat that the spins carry is left out, and so is their scattering of phonons. That scattering would lower the lattice's part, above all where the spins are disordered. In our test at 300 K, MnF₂, MnO and MnTe, and NiO and Fe₂O₃ with a U, came out at 0.7 to 1.4 times their measured conductivities, but Cr₂O₃ at 3.4 times.", "The strongest bonds set the cubic forces' share, which says little of a loosely held atom.", "The carriers' medians are weighted by the heat that each mode carries, and that of the free path needn't be the product of the other two. These medians follow whichever modes still carry the heat, so more scattering can raise them.", "Branches are counted from the lowest at each wavevector.", "The phonons' mesh has 189 wavevectors, and a listed mode's share of the heat is that of all its equivalent wavevectors together. The modes nearest Γ also stand for the longer waves that the mesh misses, so their shares, and those of the lowest frequencies, depend on the mesh. The four-phonon rates are sampled at random, so the lifetime and share of a mode that is scattered mostly that way can be far off.", "Tunnelling between branches is in the conductivity, and is left out of the shares of the heat and of the medians.", "This cell is nearly made up of copies of a smaller one, whose branches it folds together, so tunnelling's share isn't settled. In our test, on structures that a learned potential relaxed and with its forces, practically pure MgO, Si and AlN in cells of 16 to 64 atoms got 11 to 25% less conductivity than in their own cells, and up to 22% of it counted as tunnelling, against under 1%.", "An element's sites are numbered in the order in which the structure lists them.", "The heat capacity and the diffusivity too are the vibrations' alone.", "Wavevectors q are in the reciprocal axes of the conventional cell.", "The remaining notes are on the crystal's structure and ground state.", "In our tests on oxides, the gap in r²SCAN with a U missed measured ones by 0.5 eV on average, and was about as often too wide as too narrow.", "r²SCAN+U can choose the wrong magnetic order, or give one to a crystal that really has none."], "caution": "Some of these results are doubtful; see the notes after them.", "structure": {"cell": {"a": 4.819, "b": 6.019, "c": 12.374, "alpha": 100.4, "beta": 89.61, "gamma": 113.69}, "sites": [["Ca", "1a", 0, 0, 0], ["Ca", "2i", 0.345, 0.6661, 0.6697], ["Mg", "2i", 0.3316, 0.6682, 0.166], ["Fe", "1b", 0, 0, 0.5], ["C", "2i", 0.0127, 0.0151, 0.7496], ["C", "2i", 0.3234, 0.6466, 0.9192], ["C", "2i", 0.3368, 0.6867, 0.4134], ["O", "2i", 0.0678, 0.9089, 0.6574], ["O", "2i", 0.0721, 0.691, 0.4225], ["O", "2i", 0.1254, 0.5664, 0.8367], ["O", "2i", 0.2113, 0.0989, 0.8322], ["O", "2i", 0.2457, 0.9711, 0.2393], ["O", "2i", 0.2648, 0.7439, 0.0129], ["O", "2i", 0.4063, 0.5995, 0.3198], ["O", "2i", 0.4155, 0.3617, 0.0932], ["O", "2i", 0.4756, 0.2383, 0.5014]], "relaxed_in": "r²SCAN+U (U = 2.5 eV on Fe)", "starting_structure": "a calculated one from the Materials Project"}, "values": {"conductivity_W_per_m_K": 2.5, "conductivity_by_axis_W_per_m_K": {"a": 2.7, "b": 2.4, "c": 2.5}, "principal_conductivities_W_per_m_K": [2.1, 2.7, 2.7], "isotopically_pure_conductivity_W_per_m_K": 2.5, "conductivity_in_100_nm_grains_W_per_m_K": 2.3, "conductivity_by_axis_within_one_100_nm_grain_W_per_m_K": {"a": 2.4, "b": 2.1, "c": 2.3}, "frequency_below_which_heat_is_carried_in_100_nm_grains_cm-1": {"50%": 81, "90%": 211}, "percent_of_heat_by_the_lowest_three_branches_in_100_nm_grains": 53, "lattice_thermal_diffusivity_mm2_per_s": 0.79, "isochoric_heat_capacity_MJ_per_m3_K": 3.18, "heat_carriers": {"median_free_path_nm": 8.3, "median_speed_km_per_s": 3.5, "median_lifetime_ps": 1.9, "percent_of_heat_capacity_that_carries_half_the_heat": 0.65}, "frequency_below_which_heat_is_carried_cm-1": {"50%": 74, "90%": 198}, "percent_of_heat_by_frequency_cm-1": {"0 to 50": 25, "50 to 100": 44, "100 to 150": 15, "150 to 200": 6, "200 to 250": 3, "250 to 300": 2, "over 300": 4}, "percent_of_heat_by_branch": {"1": 21, "2": 23, "3": 14, "4": 11, "5": 3, "6": 5, "7 to 90": 23}, "modes_that_carry_the_most_heat": [{"branch": 2, "at": "q = (0, 0, 1/3)", "equivalent_wavevectors": 2, "frequency_cm-1": 38, "speed_km_per_s": 5.1, "lifetime_ps": 8.1, "percent_of_heat": 3.7}, {"branch": 3, "at": "q = (0, 1/7, 0)", "equivalent_wavevectors": 2, "frequency_cm-1": 56, "speed_km_per_s": 6.2, "lifetime_ps": 6.1, "percent_of_heat": 3.4}, {"branch": 2, "at": "q = (1/9, 2/63, 0)", "equivalent_wavevectors": 2, "frequency_cm-1": 38, "speed_km_per_s": 5.4, "lifetime_ps": 8.0, "percent_of_heat": 3.4}, {"branch": 1, "at": "q = (1/9, 2/63, 0)", "equivalent_wavevectors": 2, "frequency_cm-1": 31, "speed_km_per_s": 3.9, "lifetime_ps": 12, "percent_of_heat": 2.7}, {"branch": 3, "at": "q = (1/9, −1/9, 0)", "equivalent_wavevectors": 2, "frequency_cm-1": 70, "speed_km_per_s": 7.7, "lifetime_ps": 2.9, "percent_of_heat": 2.4}, {"branch": 4, "at": "q = (0, 0, 1/3)", "equivalent_wavevectors": 2, "frequency_cm-1": 74, "speed_km_per_s": 7.4, "lifetime_ps": 2.4, "percent_of_heat": 2.3}, {"branch": 2, "at": "q = (1/9, −1/9, 0)", "equivalent_wavevectors": 2, "frequency_cm-1": 32, "speed_km_per_s": 4.7, "lifetime_ps": 6.9, "percent_of_heat": 2.1}, {"branch": 1, "at": "q = (0, 1/7, 0)", "equivalent_wavevectors": 2, "frequency_cm-1": 28, "speed_km_per_s": 3.3, "lifetime_ps": 12, "percent_of_heat": 1.9}], "heat_capacity_weighted_anharmonic_linewidth_percent_of_frequency": 4.9, "that_linewidth_without_four_phonon_scattering_percent": 3.0, "cubic_forces_at_classical_thermal_displacements_percent_of_harmonic": 18, "four_phonon_percent_of_heat_carrying_phonons_scattering": 25, "tunnelling_percent_of_conductivity": null}, "ground_state": {"method": "r²SCAN+U", "program": "dft", "energy_above_hull_meV_per_atom": 0, "magnetic_order": "antiferromagnetic"}, "notes_on_the_results": {"notes": ["Those differ slightly, which adds to the error of any difference between the runs, and can by itself fail a check.", "The direction of the lowest principal value lies 38° from b.", "The conductivity would be 31% higher without four-phonon scattering, and unchanged in the relaxation-time approximation.", "Our own correction for the longest sound waves, which phono3py's mesh samples poorly, gives 12% of the conductivity.", "The grains' walls are taken to scatter every phonon. The conductivity in grains includes 0.88 W/(m K) of tunnelling, which was calculated again with the walls' scattering added to the modes' widths. The values by axis within one grain include tunnelling.", "Tunnelling isn't calculated again for the mean values without four-phonon scattering and with one isotope of each element, but is held at 0.88 W/(m K).", "By the fitted force constants, the lowest optical mode at Γ is 73 cm⁻¹, moving the atoms mostly along b, with 67% of its kinetic energy on O (17% on O4 and 15% on O3), 13% on Ca (13% on Ca2) and 12% on C; and the lowest mode of the waves that double the cell, at q = (0, 0, 1/2), is 41 cm⁻¹, moving the atoms mostly along b, with 51% of its kinetic energy on O (12% on O9), 18% on Ca (18% on Ca2), 16% on Fe and 12% on C. A mode can be low because its atoms are heavy, so these shares needn't show which atom is held most loosely.", "At 600 K its phonons are strongly damped. Heat then also shifts their frequencies, which is left out, and can change the value by a third or more.", "A separate calculation of its harmonic spectrum, by frozen waves, found no imaginary mode at its own wavevectors."]}, "run_times": {"this_property": ["Drawing of randomly displaced supercells: 12 s on 4 vCPUs (Intel Xeon).", "r²SCAN+U single point, 72 runs (spin-polarised): from 40 s (180 atoms, 1 k-point) to 13 min (300 atoms, 4 k-points) on 16 vCPUs, summing to 5.4 h.", "r²SCAN+U single point, with its SCF unconverged, 2 runs (300 atoms, 4 k-points, spin-polarised): 53 to 99 min each on 32 vCPUs (AMD EPYC).", "r²SCAN+U single point, with its SCF unconverged (300 atoms, 1 k-point, spin-polarised): 16 min on 16 vCPUs (AMD EPYC).", "r²SCAN+U single point, out of memory (300 atoms, 4 k-points, spin-polarised): 25 s on 32 vCPUs (Intel Xeon).", "r²SCAN+U single point (300 atoms, 1 k-point, spin-polarised): 41 min on 32 vCPUs (Intel Xeon).", "PBEsol+U single point, 3 runs (60 atoms, spin-polarised): from 18 s (18 k-points) to 66 s (72 k-points) on 16 vCPUs (AMD EPYC), summing to 1.7 min.", "PBEsol+U search for the lowest filling of the orbitals (60 atoms, 6 k-points, spin-polarised, light settings): 81 s on 16 vCPUs (AMD EPYC).", "PBEsol+U relaxation (60 atoms, 18 k-points, spin-polarised, 6 steps): 33 s on 16 vCPUs (AMD EPYC).", "PBEsol+U single point with band energies, 2 runs (60 atoms, 72 k-points, spin-polarised): 57 s (bands at 31 k-points) and 78 s (bands at 52 k-points) on 16 vCPUs (AMD EPYC).", "PBEsol+U DFPT permittivity and Born charges with their ground state (60 atoms, 18 k-points, further k-points of its own for the field's response, spin-polarised): 4.7 min on 16 vCPUs (AMD EPYC).", "phono3py and FourPhonon, phonon Boltzmann transport with three-phonon scattering and randomly sampled four-phonon processes, after a fit of force constants to given forces (30 atoms, 189 three-phonon q-points): 25 min on 32 vCPUs (AMD EPYC).", "Together these used 210 vCPU-hours."]}}